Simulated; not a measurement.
{"formula": "Pb2HgO2Br2", "space_group": "C2/m", "property": "relaxed structure and formation energy", "method": {"name": "r²SCAN+rVV10", "program": "dft"}, "notes": ["A learned potential took the relaxation's first steps, and DFT finished it. No distortion of lower symmetry was looked for, except any that an order of spins or orbitals brings, so the crystal may be unstable against one.", "The values with spin–orbit coupling rest on a further run, with no atom moved. All the others leave it out. In our tests on four compounds of Pb, formation energies lay 0.12 eV per atom below measured enthalpies on average without the coupling, and 0.03 below with it.", "The hull is built from a list of measured and predicted phases of these elements, in the same method. Most of those were relaxed by a learned potential and then loosely by DFT, which in a few left the potential's cell as it was.", "Without spin–orbit coupling, which lowers free atoms of Tl, Pb, Bi and Po, the cohesive energy is too high.", "Our list of phases has no other structure of this formula, so none was compared.", "The gap in r²SCAN+rVV10 is typically 20 to 30% too narrow, by our tests.", "With spin–orbit coupling a gap in r²SCAN+rVV10 is usually too narrow, so it needn't be nearer the real one than the gap without."], "values": {"formation_energy_eV_per_atom": -1.058, "energy_above_hull_meV_per_atom": 0, "cohesive_energy_eV_per_atom": 3.29, "band_gap_eV": 2.39, "gap_is_direct": false, "least_direct_gap_eV": 2.72, "density_g_per_cm3": 8.33, "volume_Å3_per_atom": 22.99, "magnetic_order": "none", "formation_energy_with_spin_orbit_eV_per_atom": -0.975, "band_gap_with_spin_orbit_eV": 2.19, "least_direct_gap_with_spin_orbit_eV": 2.53, "dimensions_of_bonding": 3, "is_polar": false, "nearest_neighbours_Å": {"Hg–O": 2.05, "Pb–O": 2.36, "Hg–Br": 3.14}, "neighbours": {"Pb": "3 O (1 at 2.36 and 2 at 2.42 Å) and 5 Br (2 at 3.31, 1 at 3.46 and 2 at 3.56 Å)", "Hg": "2 O at 2.05 Å (180° apart) and 4 Br at 3.14 Å", "O": "1 Hg at 2.05 Å and 3 Pb (1 at 2.36 and 2 at 2.42 Å)", "Br": "2 Hg at 3.14 Å and 5 Pb (2 at 3.31, 1 at 3.46 and 2 at 3.56 Å)"}, "shortest_distances_of_other_pairs_Å": {"Pb–Hg": 3.6, "Pb–Pb": 3.8, "Hg–Hg": 3.97}, "lowest_mixture_of_other_formulas": [{"formula": "Pb3O2Br2", "space_group": "Pnma", "share_of_atoms": 0.667, "formation_energy_eV_per_atom": -1.26, "structure_is_from": "the Materials Project"}, {"formula": "Hg5O4Br2", "space_group": "Ibam", "share_of_atoms": 0.262, "formation_energy_eV_per_atom": -0.482, "structure_is_from": "the Materials Project"}, {"formula": "HgBr2", "space_group": "Cmc2_1", "share_of_atoms": 0.071, "formation_energy_eV_per_atom": -0.542, "structure_is_from": "the Materials Project"}], "energy_above_that_mixture_meV_per_atom": -53}, "structure": {"cell": {"a": 11.871, "b": 3.97, "c": 8.17, "beta": 123.29}, "sites": [["Pb", "4i", 0.1831, 0, 0.7655], ["Hg", "2a", 0, 0, 0], ["O", "4i", 0.1917, 0, 0.0608], ["Br", "4i", 0.4278, 0, 0.6585]], "relaxed_in": "r²SCAN+rVV10", "before_relaxation": {"source": "a calculated one, made by putting other elements into a structure from the Materials Project or the Crystallography Open Database and relaxing it with the learned potential PET-OMat", "space_group": "C2/m", "cell": {"a": 12.025, "b": 4.077, "c": 8.254, "beta": 121.88}, "sites": [["Pb", "4i", 0.1862, 0, 0.769], ["Hg", "2a", 0, 0, 0], ["O", "4i", 0.1921, 0, 0.0629], ["Br", "4i", 0.4317, 0, 0.661]]}}, "notes_on_the_results": {"notes": ["Through its 3 O and 5 Br, Pb shares faces with 3 Pb and 1 Hg, edges with 6 Pb and 3 Hg, and corners with 4 Pb and 4 Hg. Through its 2 O and 4 Br, Hg shares faces with 2 Pb, edges with 6 Pb and 2 Hg, and corners with 8 Pb.", "The formation energy is relative to fcc Pb, solid Hg, O₂ molecules and solid Br₂.", "The relaxed crystal is itself among the listed phases, one from OQMD.", "No moments survive from a start with parallel spins.", "The band gap is indirect, from the zone-boundary point k = (1, 0, 0) to a point near k = (0, 0.33, 0). The least direct gap lies at the zone-boundary point k = (1, 0, −0.5). Here k is in the reciprocal axes of the conventional cell."], "on_the_method": {"known_error": "On compounds with a large volume per atom in our tests, it missed measured formation enthalpies by 0.06 eV per atom and volumes by 1.7% on average. Its competing phases and elements may have used any of our builds. Put on one zero, their energies agreed within 0.13 meV per atom in nine of ten, but about one magnetic run in fifty ended in another state."}}, "run_times": {"relaxation_and_ground_state": ["The learned potential PET-MAD, first guess at the structure, which DFT may not use (7 atoms): 11 s on 4 vCPUs (Intel Xeon).", "r²SCAN+rVV10 single point, 2 runs (7 atoms): 4 s (45 k-points) and 9 s (60 k-points, spin-polarised) on 4 vCPUs (AMD EPYC).", "r²SCAN+rVV10 relaxation (7 atoms, 60 k-points, 9 steps): 16 s on 4 vCPUs (AMD EPYC).", "r²SCAN+rVV10 relaxation (7 atoms, 240 k-points, 2 steps): 9 s on 16 vCPUs (AMD EPYC).", "r²SCAN+rVV10 single point with band energies, 2 runs (7 atoms, 60 k-points): 9 s (bands at 115 k-points) and 9 s (bands at 53 k-points) on 4 vCPUs (AMD EPYC).", "r²SCAN+rVV10+SOC single point with band energies, 2 runs (7 atoms, 45 k-points): 6 s (bands at 12 k-points) and 10 s (with a search for the band edges over many further k-points) on 16 vCPUs (AMD EPYC).", "Together these used 11 vCPU-minutes."]}}